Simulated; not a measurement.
{"formula": "Ge2S3", "space_group": "Pnma", "property": "point defect", "of": {"defect": "Ge vacancy", "site": ["Ge", "4c", 0.0546, 0.25, 0.1631]}, "method": {"name": "HSE06 supercell at one k-point, with the atoms held where r²SCAN+rVV10 left them after a search in PBEsol, and corrected for its size", "program": "VASP 6.6.1, with our DFT code for the band gap and the permittivities, and pydefect 0.10.1 for the correction"}, "notes": ["Charges from +2 to −2 were calculated, in a supercell of 80 atoms whose images lie 11.2 Å apart. There, at one mean-value k-point, away from Γ, VASP relaxed 17 defect structures with PBEsol, and then, with r²SCAN+rVV10, the best at each charge that the defect held. A relaxation stops, often at its first step in the second functional, once it is predicted to gain under 4 meV more in the first or 8 meV in the second, and that gain is counted. One that runs out of steps may have up to 50 meV left. The size correction (after Kumagai and Oba) uses a static permittivity of 13 to 21 by axis. Of two sites it is on the one that is lowest at a charge of 0, by 0.23 eV in PBEsol. Its other charges were started only there, and on another site its levels may differ.", "Only the nearest neighbours are listed, so longer bonds may be left out."], "caution": "Some of these results are doubtful; see the notes after them.", "structure": {"cell": {"a": 8.741, "b": 3.472, "c": 13.639}, "sites": [["Ge", "4c", 0.0546, 0.25, 0.1631], ["Ge", "4c", 0.1523, 0.25, 0.5518], ["S", "4c", 0.025, 0.25, 0.3962], ["S", "4c", 0.1759, 0.25, -0.0011], ["S", "4c", 0.2664, 0.25, 0.709]], "relaxed_in": "r²SCAN+rVV10", "starting_structure": "a guess, made by putting other elements into another crystal's structure, and relaxing or resizing it with learned potentials"}, "values": {"host_band_gap_eV": 0.99, "stable_charges": null, "transition_levels": [{"charges": "0/-2", "above_valence_band_eV": null, "below_conduction_band_eV": null}]}, "ground_state": {"method": "r²SCAN+rVV10", "program": "our DFT code", "energy_above_hull_meV_per_atom": 83, "magnetic_order": "none"}, "notes_on_the_results": {"notes": ["VASP then ran HSE06 on two of the defect's structures and on the perfect cell, with the atoms held. Those are the states that were stable in r²SCAN or might become so, and the hybrid hasn't tested any other charge. The valence-band top is the perfect cell's highest level, moved by r²SCAN's step from its k-point to the true top, and the gap of 1.0 eV is HSE06's by our DFT code.", "As the Fermi level rises through the gap, the defect's charge seems to go from 0 to −2. (0/−2) isn't settled: at a charge of −1, its hole might trap itself in so polar a crystal, and no distortion that would trap it was calculated. Whatever that state's energy, the charges 0 and −2 cross 0.66 eV above the valence-band top and 0.33 eV below the conduction-band bottom. The charge of 0 may not be stable at all, since the state at a charge of −1 may lie lower. No positive state was found to be stable in the gap.", "Counting from the valence-band top, the study from r²SCAN+rVV10's energies, in the same gap, has (0/−2) unsettled at 0.53 eV.", "At a charge of 0, one S atom nearby moves 1.0 Å towards the site, and then has 1 S at 2.11 Å and 1 Ge at 2.34 Å. At a charge of −2, its 3 nearest S (at first 2.42 to 2.48 Å away) move by up to 0.3 Å outwards.", "The study in r²SCAN has these doubts, which the hybrid hasn't tested. Two or more of the vacancy's holes can bond the anions around it in many ways, and the search began from few of those. In our tests on cations' vacancies a wider one lowered some states by over 1 eV, and changed the stable charges of 25 of 38, mostly by adding a positive one low in the gap. So at the charges that hold that many holes the energy may be too high, and a stable charge or a level may be missing or wrong.", "The remaining notes are on the crystal's structure and ground state.", "At its size, the gap in r²SCAN+rVV10 is typically 20 to 40% too narrow, by our tests, and can be under half the real one."], "on_the_method": {"known_error": "This sort of defect wasn't checked systematically, but donors' levels deeper than 0.1 eV were 0.3 eV from measured ones on average, and anion vacancies' 0.5 eV."}}, "run_times": {"this_property": ["Our DFT code, r²SCAN single point, 2 runs (20 atoms): 10 s (20 k-points) and 21 s (96 k-points) on 4 vCPUs.", "Our DFT code, r²SCAN single point with band energies, 2 runs (20 atoms, 60 k-points): 8 s (bands at 26 k-points) and 14 s (bands at 85 k-points) on 16 vCPUs (AMD EPYC).", "Our DFT code, r²SCAN single point with band energies (20 atoms, 60 k-points, bands at 7 k-points): 15 s on 4 vCPUs (AMD EPYC).", "Our DFT code, HSE06 single point with band energies (20 atoms, 32 k-points, bands at 5 k-points): 3.5 min on 32 vCPUs (AMD EPYC).", "Our DFT code, r²SCAN single point with band energies (20 atoms, 72 k-points, bands at 4 k-points): 23 s on 4 vCPUs (Intel Xeon).", "Our DFT code, r²SCAN DFPT Γ-point phonons, permittivity and Born charges with their ground state (20 atoms, 96 k-points, further k-points of its own for the field's response): 1.8 min on 16 vCPUs (AMD EPYC).", "pydefect, finite-size charge corrections, 16 runs: 2 to 3 s each on 4 vCPUs, summing to 34 s.", "Its runs, timed or not, include those on the perfect crystal, and the semilocal search for the defect's structures."]}}